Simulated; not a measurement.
{"formula": "FeAsO4", "space_group": "P-1", "property": "lattice thermal conductivity", "of": {"temperature_K": 300}, "method": {"name": "the phonons' Boltzmann equation with three-phonon, four-phonon and isotope scattering but none by spins, and wave-like tunnelling between branches, on forces from r²SCAN+U", "program": "The DFT code, phono3py 4.13 and FourPhonon 1.3, with our own scripts for the force constants", "known_error": "In our test of r²SCAN near 300 K on 44 crystals that are bonded in three dimensions, it lay typically 13% above single crystals' measured values and 50% above polycrystals', and one in ten was off by a factor of 2. None of those was a metal or a magnet, or held hydrogen."}, "notes": ["The crystal is taken as perfectly ordered, and any mixing of its elements on one kind of site, as in a solid solution, would usually lower the conductivity, and greatly if their masses differ widely.", "The conductivity is a mean over directions, for the perfect lattice as it is at 0 K, whether or not that survives to this temperature.", "The force constants were fitted to the forces in 70 randomly displaced supercells, with Born charges found by perturbation theory with PBEsol+U, on the crystal as relaxed in that, with a U of 3.5 eV on Fe.", "The forces are those of the antiferromagnetic state that was calculated, at 0 K. Heat that the spins carry is left out, and so is their scattering of phonons. That scattering would lower the lattice's part, above all where the spins are disordered. In our test at 300 K, MnF₂, MnO and MnTe, and NiO and Fe₂O₃ with a U, came out at 0.7 to 1.4 times their measured conductivities, but Cr₂O₃ at 3.4 times.", "The strongest bonds set the cubic forces' share, which says little of a loosely held atom.", "The carriers' medians are weighted by the heat that each mode carries, and that of the free path needn't be the product of the other two. These medians follow whichever modes still carry the heat, so more scattering can raise them.", "The carriers' speed along a direction is only its part that way, and the figures that name no direction are of the mean.", "Branches are counted from the lowest at each wavevector.", "The phonons' mesh has 729 wavevectors, and a listed mode's share of the heat is that of all its equivalent wavevectors together. The modes nearest Γ also stand for the longer waves that the mesh misses, so their shares, and those of the lowest frequencies, depend on the mesh.", "Tunnelling between branches is in the conductivity, and is left out of the shares of the heat and of the medians.", "An element's sites are numbered in the order in which the structure lists them.", "The heat capacity and the diffusivity too are the vibrations' alone.", "Wavevectors q are in the reciprocal axes of the conventional cell.", "The remaining notes are on the crystal's structure and ground state.", "In our tests on oxides, the gap in r²SCAN with a U missed measured ones by 0.5 eV on average, and was about as often too wide as too narrow.", "r²SCAN+U can choose the wrong magnetic order, or give one to a crystal that really has none."], "values": {"conductivity_W_per_m_K": 9.0, "conductivity_by_axis_W_per_m_K": {"a": 7.5, "b": 7.7, "c": 12}, "principal_conductivities_W_per_m_K": [5.8, 8.8, 12], "isotopically_pure_conductivity_W_per_m_K": 9.0, "conductivity_in_100_nm_grains_W_per_m_K": 5.7, "conductivity_by_axis_within_one_100_nm_grain_W_per_m_K": {"a": 4.7, "b": 4.9, "c": 7.4}, "frequency_below_which_heat_is_carried_in_100_nm_grains_cm-1": {"50%": 73, "90%": 202}, "percent_of_heat_by_the_lowest_three_branches_in_100_nm_grains": 73, "lattice_thermal_diffusivity_mm2_per_s": 4.1, "isochoric_heat_capacity_MJ_per_m3_K": 2.17, "heat_carriers": {"median_free_path_nm": 43, "median_speed_km_per_s": 2.6, "median_lifetime_ps": 15, "percent_of_heat_capacity_that_carries_half_the_heat": 1.5}, "heat_carriers_along_the_best_direction": {"median_speed_km_per_s": 2.2, "median_lifetime_ps": 15, "percent_of_heat_capacity_that_carries_half_the_heat": 0.99}, "heat_carriers_along_the_worst_direction": {"median_speed_km_per_s": 1.7, "median_lifetime_ps": 13, "percent_of_heat_capacity_that_carries_half_the_heat": 1.1}, "frequency_below_which_heat_is_carried_cm-1": {"50%": 56, "90%": 156}, "percent_of_heat_by_frequency_cm-1": {"0 to 25": 11, "25 to 50": 31, "50 to 75": 24, "75 to 100": 13, "100 to 125": 6, "125 to 150": 3, "150 to 175": 3, "175 to 200": 2, "200 to 225": 1, "225 to 250": 1, "over 250": 4}, "percent_of_heat_by_branch": {"1": 31, "2": 28, "3": 23, "4": 3, "5": 3, "6": 1, "7 to 36": 11}, "modes_that_carry_the_most_heat": [{"branch": 3, "at": "q = (0, 1/9, 0)", "equivalent_wavevectors": 2, "frequency_cm-1": 37, "speed_km_per_s": 5.3, "lifetime_ps": 40, "percent_of_heat": 1.6}, {"branch": 2, "at": "q = (1/9, 0, 0)", "equivalent_wavevectors": 2, "frequency_cm-1": 22, "speed_km_per_s": 3.0, "lifetime_ps": 120, "percent_of_heat": 1.6}, {"branch": 3, "at": "q = (0, 1/9, 1/9)", "equivalent_wavevectors": 2, "frequency_cm-1": 52, "speed_km_per_s": 6.1, "lifetime_ps": 30, "percent_of_heat": 1.6}, {"branch": 2, "at": "q = (0, 1/9, 0)", "equivalent_wavevectors": 2, "frequency_cm-1": 26, "speed_km_per_s": 3.4, "lifetime_ps": 92, "percent_of_heat": 1.6}, {"branch": 2, "at": "q = (0, 0, 1/9)", "equivalent_wavevectors": 2, "frequency_cm-1": 18, "speed_km_per_s": 3.0, "lifetime_ps": 140, "percent_of_heat": 1.5}, {"branch": 3, "at": "q = (1/9, 1/9, 0)", "equivalent_wavevectors": 2, "frequency_cm-1": 28, "speed_km_per_s": 3.6, "lifetime_ps": 74, "percent_of_heat": 1.4}, {"branch": 1, "at": "q = (1/9, 0, 0)", "equivalent_wavevectors": 2, "frequency_cm-1": 18, "speed_km_per_s": 2.4, "lifetime_ps": 160, "percent_of_heat": 1.4}, {"branch": 2, "at": "q = (1/9, 1/9, 0)", "equivalent_wavevectors": 2, "frequency_cm-1": 21, "speed_km_per_s": 2.5, "lifetime_ps": 140, "percent_of_heat": 1.4}], "heat_capacity_weighted_anharmonic_linewidth_percent_of_frequency": 1.7, "cubic_forces_at_classical_thermal_displacements_percent_of_harmonic": 16, "four_phonon_percent_of_heat_carrying_phonons_scattering": 9, "tunnelling_percent_of_conductivity": 3}, "structure": {"cell": {"a": 5.308, "b": 5.394, "c": 6.503, "alpha": 72.18, "beta": 86.59, "gamma": 68.7}, "sites": [["Fe", "2i", 0.2066, 0.2616, 0.2009], ["As", "2i", 0.167, 0.1323, 0.725], ["O", "2i", 0.0834, 0.3593, 0.8774], ["O", "2i", 0.1087, 0.9446, 0.293], ["O", "2i", 0.2594, 0.2873, 0.4846], ["O", "2i", 0.4223, 0.844, 0.865]], "relaxed_in": "r²SCAN+U (U = 2.5 eV on Fe)", "starting_structure": "a guess, made by putting other elements into another crystal's structure, and relaxing or resizing it with learned potentials"}, "ground_state": {"method": "r²SCAN+U", "program": "dft", "energy_above_hull_meV_per_atom": 0, "magnetic_order": "antiferromagnetic"}, "notes_on_the_results": {"notes": ["The direction of the lowest principal value lies 33° from b.", "The conductivity would be 10% higher without four-phonon scattering, and 1% lower in the relaxation-time approximation.", "Our own correction for the longest sound waves, which phono3py's mesh samples poorly, gives 12% of the conductivity.", "The grains' walls are taken to scatter every phonon. The conductivity in grains includes 0.25 W/(m K) of tunnelling, which was calculated again with the walls' scattering added to the modes' widths. The values by axis within one grain include tunnelling.", "By the fitted force constants, the lowest optical mode at Γ is 96 cm⁻¹, with 41% of its kinetic energy on As, 35% on O (14% on O1) and 25% on Fe; and the lowest mode of the waves that double the cell, at q = (0, 1/2, 0), is 34 cm⁻¹, with 41% of its kinetic energy on As, 33% on O (11% on O4) and 25% on Fe. Under 40 cm⁻¹ the fit can be off by tens of cm⁻¹, and can hide a weak instability. A mode can be low because its atoms are heavy, so these shares needn't show which atom is held most loosely.", "A separate calculation of its harmonic spectrum, by frozen waves, found no imaginary mode at its own wavevectors."]}, "run_times": {"this_property": ["Drawing of randomly displaced supercells: 2 s on 4 vCPUs (AMD EPYC).", "r²SCAN+U single point, 74 runs (spin-polarised): from 16 s (72 atoms, 4 k-points) to 2.6 min (120 atoms, 2×2×2 k-mesh) on 16 vCPUs, summing to 61 min.", "PBEsol+U single point, 2 runs (24 atoms, spin-polarised): 10 s (36 k-points) and 22 s (120 k-points) on 16 vCPUs (Intel Xeon).", "PBEsol+U relaxation (24 atoms, 36 k-points, spin-polarised, 6 steps): 13 s on 16 vCPUs (Intel Xeon).", "PBEsol+U single point with band energies, 3 runs (24 atoms, 120 k-points, spin-polarised): from 28 s (bands at 15 k-points) to 2.5 min (bands at 139 k-points) on 16 vCPUs (Intel Xeon), summing to 3.5 min.", "PBEsol+U DFPT permittivity and Born charges with their ground state (24 atoms, 48 k-points, further k-points of its own for the field's response, spin-polarised): 1.8 min on 16 vCPUs (Intel Xeon).", "phono3py and FourPhonon, phonon Boltzmann transport with three-phonon scattering and randomly sampled four-phonon processes, after a fit of force constants to given forces (12 atoms, 729 three-phonon q-points): 13 min on 16 vCPUs (Intel Xeon).", "Together these used 21 vCPU-hours."]}}